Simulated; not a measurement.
{"formula": "Rb2NaAlCl6", "space_group": "Fm-3m", "property": "Bader charges", "method": {"name": "r²SCAN+rVV10, with Bader's analysis of the density", "program": "our DFT code", "known_error": "In our tests on over 100 crystals, our DFT code's and VASP's mean charges of an element differed by 0.01 e in the median, and by about 0.3 e at most, in perchlorates, where our DFT code's match a calculation with all the electrons."}, "notes": ["A Bader charge is not an oxidation state: in a salt it's usually smaller, and in an alloy it also counts how the atoms share the space.", "Our own script averages the atoms' charges, and gives any maximum of the density on a bond between two like atoms of a non-metal or metalloid to those atoms.", "The remaining notes are on the crystal's structure and ground state.", "The gap of a halide in r²SCAN+rVV10 is typically 25 to 35% too narrow, by our tests."], "values": {"mean_charges_e": {"Rb": 0.88, "Na": 0.88, "Al": 2.48, "Cl": -0.85}, "mean_basin_volumes_Å3": {"Rb": 27.5, "Na": 8.4, "Al": 4.1, "Cl": 30.6}}, "structure": {"cell": {"a": 10.018}, "sites": [["Rb", "8c", 0.25, 0.25, 0.25], ["Na", "4a", 0, 0, 0], ["Al", "4b", 0.5, 0.5, 0.5], ["Cl", "24e", 0.2679, 0, 0]], "relaxed_in": "r²SCAN+rVV10", "starting_structure": "a calculated one from the Materials Project"}, "ground_state": {"method": "r²SCAN+rVV10", "program": "our DFT code", "energy_above_hull_meV_per_atom": 0, "magnetic_order": "none"}, "run_times": {"this_property": ["Our DFT code, r²SCAN+rVV10 single point with Bader charges (10 atoms, 6×6×6 k-mesh): 17 s on 4 vCPUs (Intel Xeon)."]}}